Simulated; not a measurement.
{"formula": "Cs2K2IrO4", "space_group": "C2/m", "property": "relaxed structure and formation energy", "method": {"name": "r²SCAN", "program": "dft", "known_error": "On oxides and halides in our tests, it missed measured formation enthalpies by 0.07 eV per atom and volumes by 1% on average. Its competing phases and elements may have used any of our builds. Put on one zero, their energies agreed within 0.13 meV per atom in nine of ten, but about one magnetic run in fifty ended in another state."}, "notes": ["A learned potential took the relaxation's first steps, and DFT finished it. No distortion of lower symmetry was looked for, except any that an order of spins or orbitals brings, so the crystal may be unstable against one.", "The values with spin–orbit coupling rest on a further run, with no atom moved and the spins started along c. All the others leave it out.", "The hull is built from a list of measured and predicted phases of these elements, in the same method. Most of those were relaxed by a learned potential and then loosely by DFT, which in a few left the potential's cell as it was.", "In our tests the cohesive energies of 22 transition metals missed by 0.4 eV per atom on average, and a compound carries its elements' errors in proportion.", "The formation energy is relative to bcc Cs, bcc K, fcc Ir and O₂ molecules.", "Our list of phases has no other structure of this formula, so none was compared.", "Its gap is called direct or indirect in the zone of the magnetic cell, which is twice as large as the crystal's primitive cell and folds its bands.", "With spin–orbit coupling a gap in r²SCAN is usually too narrow, so it needn't be nearer the real one than the gap without.", "The magnetic orders were compared without spin–orbit coupling, which is strong on Ir, and can change which is lowest.", "r²SCAN can choose the wrong magnetic order, or give one to a crystal that really has none."], "caution": "Some of these results are doubtful; see the notes after them.", "values": {"formation_energy_eV_per_atom": -1.363, "energy_above_hull_meV_per_atom": 5, "cohesive_energy_eV_per_atom": 3.76, "band_gap_eV": 1.05, "gap_is_direct": false, "least_direct_gap_eV": 1.08, "density_g_per_cm3": 5.1, "volume_Å3_per_atom": 21.73, "magnetic_order": "antiferromagnetic", "kind_of_order_is_decided_in_this_method": true, "net_moment_μB_per_formula_unit": 0.0, "formation_energy_with_spin_orbit_eV_per_atom": -1.367, "band_gap_with_spin_orbit_eV": 0.93, "dimensions_of_bonding": 3, "is_polar": false, "nearest_neighbours_Å": {"Ir–O": 1.92, "K–O": 2.63, "Cs–O": 3.0}, "neighbours": {"Cs": "6 O (4 at 3.00 and 2 at 3.17 Å)", "K": "4 O (2 at 2.63 and 2 at 2.71 Å) [KO₄, all to one side, with angles of 62, 90, 93 and 141°]", "Ir": "4 O at 1.92 Å [IrO₄ square]", "O": "1 Ir at 1.92 Å, 2 K at 2.63 and 2.71 Å and 3 Cs (2 at 3.00 and 1 at 3.17 Å)"}, "shortest_distances_of_other_pairs_Å": {"Cs–K": 3.48, "K–Ir": 3.49, "K–K": 3.69, "Cs–Cs": 3.72, "Cs–Ir": 3.75}, "lowest_mixture_of_other_formulas": [{"formula": "Cs4IrO4", "space_group": "C2/m", "share_of_atoms": 0.5, "formation_energy_eV_per_atom": -1.34, "structure_is_from": "the Materials Project"}, {"formula": "K4IrO4", "space_group": "C2/m", "share_of_atoms": 0.5, "formation_energy_eV_per_atom": -1.395, "structure_is_from": "the Materials Project"}], "energy_above_that_mixture_meV_per_atom": 5}, "structure": {"cell": {"a": 10.322, "b": 6.541, "c": 6.186, "beta": 110.52}, "sites": [["Cs", "4i", 0.3869, 0, 0.1772], ["K", "4i", 0.2011, 0, 0.5862], ["Ir", "2a", 0, 0, 0], ["O", "8j", 0.1136, 0.2064, 0.1968]], "relaxed_in": "r²SCAN", "before_relaxation": {"source": "a calculated one, made by putting other elements into a structure from the Materials Project or the Crystallography Open Database and relaxing it with the learned potential PET-OMat", "space_group": "C2/m", "cell": {"a": 10.469, "b": 6.623, "c": 6.386, "beta": 111.49}, "sites": [["Cs", "4i", 0.3852, 0, 0.1647], ["K", "4i", 0.2008, 0, 0.5775], ["Ir", "2a", 0, 0, 0], ["O", "8j", 0.1126, 0.2066, 0.1976]]}}, "notes_on_the_results": {"notes": ["Without a U, the gap in r²SCAN of a compound with moments on an open d shell can be several times too narrow."]}, "run_times": {"relaxation_and_ground_state": ["r²SCAN single point, 7 runs: from 10 s (9 atoms, 48 k-points, spin-polarised) to 35 s (18 atoms, 32 k-points, spin-polarised, light settings) on 4 vCPUs, summing to 2.7 min.", "r²SCAN single point, 5 runs (spin-polarised): from 5 s (18 atoms, 32 k-points, light settings) to 12 s (18 atoms, 98 k-points) on 16 vCPUs (AMD EPYC), summing to 40 s.", "r²SCAN relaxation (9 atoms, 100 k-points, spin-polarised, 6 steps): 12 s on 16 vCPUs (Intel Xeon).", "r²SCAN single point with band energies, 3 runs (18 atoms, spin-polarised): from 9 s (18 k-points, bands at 12 k-points) to 19 s (98 k-points, bands at 37 k-points) on 16 vCPUs, summing to 46 s.", "r²SCAN+SOC single point with band energies, 2 runs (18 atoms, 18 k-points): 13 s (bands at 12 k-points) and 32 s (with a search for the band edges over many further k-points) on 16 vCPUs.", "Together these used 49 vCPU-minutes."]}}